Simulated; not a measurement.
{"formula": "Zn2Mn3O8", "space_group": "C2/m", "property": "phonon spectrum", "method": {"name": "harmonic phonons by finite displacements in r²SCAN+U", "program": "The DFT code for the forces and phonopy 4.13 for the interpolation, with our own scripts for the force constants and sums", "known_error": "In our tests of r²SCAN on magnetic insulators, mostly with a U, the highest optical frequency at Γ, without any longitudinal shift, was typically 1% from the measured one and at worst 35% (17 crystals), and the entropy, which lacks the spins' part, up to 22% too low (4)."}, "notes": ["The force constants are from frozen waves at 6 distinct wavevectors, on a superlattice that is at least 9 Å across.", "The LO–TO splitting is from Born charges and ε∞ found by perturbation theory with PBEsol+U, on the crystal as relaxed in PBEsol+U, with a U of 3.9 eV on Mn, so the longitudinal modes and the highest frequency are less sure than the rest.", "The optical frequencies at Γ are without the shift of the longitudinal modes.", "The sums over the modes are given whether or not the crystal survives to each temperature, and leave out anharmonicity, thermal expansion and the spins' part.", "An instability between the calculated wavevectors could be missed, as could a weak one to a uniform strain.", "The Debye temperature is that of a Debye spectrum with the same mean frequency, and can lie far from the usual one, which rests on the sound waves.", "The dispersion's lines are in the reciprocal axes of the conventional cell, and run from Γ up to the wave that doubles the primitive cell. A point with * is interpolated, which is least sure for the lowest branches, and can make a real mode imaginary. At ζ = 0 the longitudinal modes have their shift for that direction. On a superlattice under 10 Å across, a low mode with * can be off by half or more, as one was in our test of HfVGe. Here the interpolation may well make the lowest modes too soft.", "Wavevectors q are in the reciprocal axes of the conventional cell.", "The remaining notes are on the crystal's structure and ground state.", "In our tests on oxides, the gap in r²SCAN with a U missed measured ones by 0.5 eV on average, and was about as often too wide as too narrow.", "r²SCAN+U can choose the wrong magnetic order, or give one to a crystal that really has none."], "caution": "Some of these results are doubtful; see the notes after them.", "values": {"has_imaginary_modes": false, "highest_frequency_cm-1": 743, "optical_frequencies_at_gamma_cm-1": [134, 166, 172, 180, 190, 214, 231, 254, 294, 300, 310, 326, 351, 354, 405, 442, 453, 457, 462, 465, 468, 474, 498, 505, 517, 521, 536, 564, 587, 607, 608, 616, 623, 657, 679, 721], "highest_longitudinal_frequency_at_gamma_cm-1": 723, "frequencies_at_zone_boundary_cm-1": {"q = (1, 0, 0)": [43, 57, 127, 137, 155, 181, 192, 199, 201, 210, 247, 298, 301, 303, 327, 349, 368, 405, 439, 444, 460, 462, 466, 475, 482, 490, 497, 511, 520, 532, 569, 583, 601, 607, 626, 652, 665, 730, 732], "q = (1, 0, 1/2)": [100, 117, 125, 153, 158, 163, 171, 198, 200, 234, 242, 294, 297, 304, 317, 328, 362, 394, 424, 434, 442, 443, 474, 476, 484, 497, 525, 525, 533, 541, 562, 599, 608, 624, 626, 658, 665, 702, 743], "q = (1/2, 1/2, 0)": [106, 122, 126, 129, 148, 164, 177, 188, 213, 233, 262, 279, 287, 295, 344, 380, 381, 393, 405, 423, 453, 465, 468, 481, 492, 500, 501, 531, 545, 564, 570, 606, 612, 630, 631, 658, 669, 694, 717], "q = (1/2, 1/2, 1/2)": [113, 125, 127, 155, 160, 164, 186, 200, 210, 244, 250, 262, 305, 340, 344, 347, 351, 361, 406, 439, 441, 462, 463, 483, 492, 510, 525, 530, 542, 550, 555, 595, 600, 626, 640, 653, 681, 699, 713], "q = (0, 0, 1/2)": [117, 121, 129, 133, 148, 162, 196, 199, 210, 219, 225, 287, 301, 305, 319, 337, 372, 373, 430, 441, 441, 460, 461, 482, 496, 498, 526, 529, 546, 548, 560, 587, 600, 609, 640, 659, 663, 715, 722]}, "dispersion_cm-1": {"(ζ, 0, 0)": {"ζ = 0": [0, 0, 0, 134, 166, 180, 190, 191, 229, 231, 279, 294, 300, 310, 326, 351, 354, 407, 442, 453, 457, 465, 468, 470, 476, 498, 513, 517, 521, 536, 564, 600, 607, 608, 616, 630, 657, 711, 721], "ζ = 1/2*": [8, 43, 114, 134, 144, 168, 191, 192, 221, 232, 260, 297, 301, 306, 326, 351, 359, 406, 440, 452, 456, 463, 469, 471, 478, 494, 500, 518, 520, 535, 568, 593, 600, 609, 622, 644, 661, 720, 728], "ζ = 1": [43, 57, 127, 137, 155, 181, 192, 199, 201, 210, 247, 298, 301, 303, 327, 349, 368, 405, 439, 444, 460, 462, 466, 475, 482, 490, 497, 511, 520, 532, 569, 583, 601, 607, 626, 652, 665, 730, 732]}, "(0, ζ, 0)": {"ζ = 0": [0, 0, 0, 134, 170, 172, 180, 190, 214, 231, 254, 294, 304, 310, 326, 351, 354, 405, 442, 453, 457, 462, 468, 474, 483, 505, 517, 521, 532, 564, 587, 607, 608, 609, 623, 657, 675, 679, 721], "ζ = 1/2*": [80, 113, 127, 139, 152, 162, 174, 193, 224, 232, 260, 278, 288, 295, 346, 381, 381, 393, 403, 428, 453, 461, 469, 481, 492, 499, 500, 530, 544, 559, 575, 609, 612, 628, 633, 652, 682, 687, 717], "ζ = 1": [43, 57, 127, 137, 155, 181, 192, 199, 201, 210, 247, 298, 301, 303, 327, 349, 368, 405, 439, 444, 460, 462, 466, 475, 482, 490, 497, 511, 520, 532, 569, 583, 601, 607, 626, 652, 665, 730, 732]}, "(0, 0, ζ)": {"ζ = 0": [0, 0, 0, 134, 166, 178, 180, 190, 215, 231, 257, 294, 300, 310, 326, 351, 362, 411, 442, 453, 457, 462, 465, 468, 497, 498, 517, 521, 536, 564, 566, 607, 608, 616, 616, 657, 657, 695, 721], "ζ = 1/4*": [61, 71, 121, 133, 156, 176, 182, 192, 228, 232, 239, 247, 304, 308, 338, 352, 365, 393, 432, 445, 450, 456, 465, 486, 489, 496, 525, 526, 542, 554, 571, 577, 612, 612, 635, 656, 661, 704, 722], "ζ = 1/2": [117, 121, 129, 133, 148, 162, 196, 199, 210, 219, 225, 287, 301, 305, 319, 337, 372, 373, 430, 441, 441, 460, 461, 482, 496, 498, 526, 529, 546, 548, 560, 587, 600, 609, 640, 659, 663, 715, 722]}}, "density_of_states": {"bin_width_cm-1": 40, "percent_of_modes": [0, 1, 4, 7, 8, 6, 4, 5, 5, 5, 5, 10, 8, 8, 6, 6, 5, 4, 2]}, "mean_frequency_cm-1": 405, "mean_frequency_by_element_cm-1": {"Zn": 176, "Mn": 348, "O": 483}, "debye_temperature_of_the_mean_frequency_K": 776, "widest_gap_cm-1": 0, "zero_point_energy_meV_per_atom": 75.2, "vibrational_free_energy_meV_per_atom": {"50 K": 75, "100 K": 74, "200 K": 68, "298 K": 55, "600 K": -19, "1000 K": -171}, "vibrational_entropy_J_per_K_mol_atoms": {"50 K": 0.7, "100 K": 3.1, "200 K": 9.5, "298 K": 15.8, "600 K": 30.3, "1000 K": 42.3}, "isochoric_heat_capacity_J_per_K_mol_atoms": {"50 K": 1.7, "100 K": 5.7, "200 K": 13.3, "298 K": 18.0, "600 K": 22.8, "1000 K": 24.1}, "isochoric_specific_heat_at_298_K_J_per_g_K": 0.551, "mean_on_site_force_constant_N_per_m": {"Zn": 143, "Mn": 478, "O": 241}, "rms_displacement_along_one_axis_at_298_K_Å": null, "rms_displacement_along_one_axis_at_0_K_Å": null, "rms_displacement_by_axis_at_298_K_Å": null}, "structure": {"cell": {"a": 9.71, "b": 5.685, "c": 4.921, "beta": 101.6}, "sites": [["Zn", "4i", 0.2929, 0, 0.9021], ["Mn", "2a", 0, 0, 0], ["Mn", "4h", 0, 0.2551, 0.5], ["O", "4i", 0.1007, 0, 0.3684], ["O", "4i", 0.3943, 0, 0.6003], ["O", "8j", 0.115, 0.227, 0.865]], "relaxed_in": "r²SCAN+U (U = 1.7 eV on Mn)", "starting_structure": "a calculated one from the Open Quantum Materials Database"}, "ground_state": {"method": "r²SCAN+U", "program": "dft", "energy_above_hull_meV_per_atom": 10, "magnetic_order": "ferromagnetic", "kind_of_order_is_decided_in_this_method": false}, "notes_on_the_results": {"notes": ["No mode is imaginary at the wavevectors that were calculated. Between them the interpolation dips to 11i cm⁻¹ in a few modes, which is probably its own error. Calculated directly at q = (1/3, 0, 0), where it gave 11i, the lowest mode is 18 cm⁻¹.", "The zone's boundary is listed only where a wave doubles the cell. The softest mode there has 55% of its kinetic energy on Mn and 38% on O, and moves the atoms mostly along b.", "The spectrum has no gap wider than 6 cm⁻¹.", "The displacements are unsettled and may be far off, and the sums at 50 to 200 K are less sure than the rest, since they rest on the longest waves, which the interpolation makes too soft.", "The forces are those of its calculated ferromagnetic order at 0 K.", "The remaining notes are on the crystal's structure and ground state.", "The crystal lies 10 meV per atom above another structure of this formula, one built by analogy with a form of Co₂Mn₃O₈, in space group Pmn2_1.", "The magnetic order is undecided, since the lowest states are too close to rank with confidence.", "The gap depends on the order: in r²SCAN+U and on the same k-points, another state, with opposed spins and no net moment, has a gap that is 0.11 eV wider."]}, "run_times": {"this_property": ["r²SCAN+U single point, 119 runs (spin-polarised): from 9 s (13 atoms, 192 k-points) to 2.8 min (78 atoms, 32 k-points) on 16 vCPUs (AMD EPYC), summing to 87 min.", "PBEsol+U single point, 2 runs (13 atoms, spin-polarised): 12 s (64 k-points) and 25 s (288 k-points) on 4 vCPUs (AMD EPYC).", "PBEsol+U relaxation (13 atoms, 64 k-points, spin-polarised, 5 steps): 13 s on 4 vCPUs (AMD EPYC).", "PBEsol+U single point with band energies, 3 runs (13 atoms, 288 k-points, spin-polarised): from 10 s (bands at 51 k-points) to 19 s (bands at 142 k-points) on 16 vCPUs (AMD EPYC), summing to 39 s.", "PBEsol+U DFPT permittivity and Born charges with their ground state (13 atoms, 180 k-points, further k-points of its own for the field's response, spin-polarised): 42 s on 16 vCPUs (AMD EPYC).", "phonopy, phonon spectrum and thermal properties from given force constants (13 atoms): 6 s on 4 vCPUs (AMD EPYC).", "phonopy, phonon density of states from given force constants (13 atoms): 3 s on 4 vCPUs (AMD EPYC).", "phonopy, phonon dispersion from given force constants (13 atoms): 2 s on 4 vCPUs (AMD EPYC).", "Together these used 24 vCPU-hours."]}}